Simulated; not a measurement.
{"formula": "RbTaO3", "space_group": "C2/m", "property": "point defect", "of": {"defect": "V on Ta's site", "site": ["Ta", "4i", 0.2604, 0, 0.6959]}, "method": {"name": "DD-RSH-CAM supercell at one k-point, with the atoms held where r²SCAN left them after a search in PBEsol, and corrected for its size", "program": "Our DFT code for the hybrid's energies, with VASP 6.6.1 for the search and the defect's orbitals, our DFT code for the band gap and the permittivities, and pydefect 0.10.1 for the correction", "known_error": "Only four levels of V to Ni in semiconductors were checked, which were 0.5 eV from measured ones on average and up to 1.2. Those checks against measurement, and any on this hybrid's levels in the notes, took its energies from VASP, and weren't repeated with our DFT code's, which are used here."}, "notes": ["Where V has a partly filled d or f shell, its levels are less sure, since its structures and spins come from semilocal functionals, and a hybrid too can misplace such a shell.", "An electron that might trap itself beside it wasn't sought. Only the nearest neighbours are listed, so longer bonds may be left out.", "The remaining notes are on the crystal's structure and ground state.", "In a wide-gap oxide of Ti, V, Nb, Ta, Mo or W, the gap in r²SCAN is typically 0 to 15% below the measured edge of absorption, by our tests."], "caution": "Some of these results are doubtful; see the notes after them.", "values": {"host_band_gap_eV": 7.0, "stable_charges": null, "transition_levels": [{"charges": "+3/+1", "above_valence_band_eV": null, "below_conduction_band_eV": null}, {"charges": "+1/0", "above_valence_band_eV": null, "below_conduction_band_eV": null}, {"charges": "0/-1", "above_valence_band_eV": 2.95, "below_conduction_band_eV": 4.05}, {"charges": "-1/-2", "above_valence_band_eV": 5.18, "below_conduction_band_eV": 1.82}]}, "structure": {"cell": {"a": 9.614, "b": 8.52, "c": 8.169, "beta": 95.06}, "sites": [["Rb", "4g", 0, 0.234, 0], ["Rb", "4i", 0.3382, 0, 0.2608], ["Ta", "4h", 0, 0.1894, 0.5], ["Ta", "4i", 0.2604, 0, 0.6959], ["O", "4i", 0.1227, 0, 0.448], ["O", "4i", 0.3315, 0, 0.909], ["O", "8j", 0.1135, 0.34, 0.3977], ["O", "8j", 0.1197, 0.1672, 0.7111]], "relaxed_in": "r²SCAN", "starting_structure": "a measured one from the Crystallography Open Database"}, "ground_state": {"method": "r²SCAN", "program": "our DFT code", "energy_above_hull_meV_per_atom": 0, "magnetic_order": "none"}, "notes_on_the_results": {"notes": ["Charges from +4 to −2 were calculated, in a supercell of 60 atoms whose images lie 9.6 Å apart. There, at one mean-value k-point, away from Γ, VASP relaxed 35 defect structures with PBEsol, and then, with r²SCAN, the best at each charge that the defect held. A relaxation stops, often at its first step in the second functional, once it is predicted to gain under 4 meV more in the first or 8 meV in the second, and that gain is counted. One that runs out of steps may have up to 50 meV left. The size correction (after Kumagai and Oba) uses a static permittivity of 8 to 22 by axis. Of two sites it is on the one that is lowest at a charge of 0, by 0.25 eV in PBEsol. Its other charges were started only there, and on another site its levels may differ.", "VASP then ran DD-RSH-CAM on seven of the defect's structures and on the perfect cell, with the atoms held. Those are the states that were stable in r²SCAN or might become so, with any other spin that lay lowest in PBEsol but that neither of the two could hold, and the hybrid hasn't tested any other charge. The valence-band top is the perfect cell's highest level, moved by r²SCAN's step from its k-point to the true top, and the gap of 7.0 eV is DD-RSH-CAM's by our DFT code. These values leave out spin–orbit coupling, which narrows the ground state's gap by 0.03 eV. DD-RSH-CAM's share of exact exchange falls from 100% at short range to 29% at long range, which is the inverse of the crystal's electronic permittivity, and is half way between at 0.4 Å. Where a band edge is made of d levels whose shell isn't full, DD-RSH-CAM's gap can be far too wide: by 1 to 3 eV in the monoxides from MnO to NiO (Liu et al., 2020, J. Phys.: Condens. Matter 32, 015502). In our tests it is 0.7 eV too wide in TiO₂, whose shell is empty, and in LiCoO₂, whose cobalt has no moment, it is 6.5 eV where HSE06 gives 4.2. Our DFT code then ran each of VASP's DD-RSH-CAM supercells again, with its own PAW files, starting from VASP's spins, and sought no other spin. The hybrid's energies and forces, the potentials for its size corrections and the perfect cell's levels are all our DFT code's. VASP's runs give only the shapes and heights of the defect's orbitals, which decide whether a state counts, and the atoms' shares of the spin.", "At a charge of +2 it was run only without spin, between two states that have spin. So a lower state there may have been missed, and the level that skips it isn't settled.", "A charge between +3 and +1 may be stable too. (0/−1) lies 2.95 eV above the valence-band top and 4.05 eV below the conduction-band bottom. (−1/−2) lies 5.18 eV above the valence-band top and 1.82 eV below the conduction-band bottom.", "At a charge of 0, it has 5 O at 1.67 to 1.98 Å, where Ta had 5 O at 1.81 to 2.02 Å. At a charge of +1, with one unpaired electron and 70% of the atoms' spin on one O, it has 5 O at 1.65 to 1.89 Å, where Ta had 5 O at 1.81 to 2.02 Å. At a charge of −1, with one unpaired electron and 87% of the atoms' spin on one V, it has 5 O at 1.67 to 1.99 Å, where Ta had 5 O at 1.81 to 2.02 Å. At a charge of −2, with two unpaired electrons and 97% of the atoms' spin on one V, it has 5 O at 1.80 to 2.05 Å, where Ta had 5 O at 1.81 to 2.02 Å. At a charge of +3, with one unpaired electron and 94% of the atoms' spin on two O, it has 6 O at 1.68 to 2.17 Å, where Ta had 5 O at 1.81 to 2.02 Å, and lies 0.5 Å off the site, and one O atom has moved 1.7 Å off its site, and two O have formed a bond of 1.35 Å.", "At a charge of +3, DD-RSH-CAM leaves a force of 3.1 eV/Å, net of any in the perfect cell, on an atom, so that state might gain up to some tenths of an eV by relaxing.", "In the study in r²SCAN, the last electron at a charge of −2 is bound hardly more deeply, if at all, than one that traps itself in the perfect crystal, which gains 0.36 eV with its self-interaction avoided. So it may belong or pass to the host, and that charge may not be stable.", "With two or more holes, this defect may have a lower structure than the search found, since the atoms around it can then bond or move in more ways than were tried. So the values that this is likeliest to change aren't given, and the others are for the structures that were found."]}, "run_times": {"this_property": ["Our DFT code, r²SCAN DFPT permittivity and Born charges with their ground state (20 atoms, 32 k-points, further k-points of its own for the field's response): 16 s on 16 vCPUs (AMD EPYC).", "Our DFT code, RPA@r²SCAN dielectric matrix at one q-point with its ground state (20 atoms, 2 k-points, 1,390 empty bands, 150 eV screening cutoff): 48 s on 16 vCPUs (Intel Xeon).", "Our DFT code, DD-RSH-CAM single point (20 atoms, 18 k-points): 58 s on 16 vCPUs (AMD EPYC).", "Our DFT code, DD-RSH-CAM's screened stand-in single point with band energies (20 atoms, 18 k-points, bands at 4 k-points): 56 s on 16 vCPUs (AMD EPYC).", "Our DFT code, r²SCAN single point (20 atoms, 32 k-points): 14 s on 4 vCPUs (Intel Xeon 6975P-C).", "Our DFT code, HSE06 single point with band energies (20 atoms, 18 k-points, bands at 4 k-points): 80 s on 16 vCPUs (AMD EPYC).", "Our DFT code, r²SCAN single point with band energies (20 atoms, 75 k-points, bands at 4 k-points): 17 s on 4 vCPUs (Intel Xeon Platinum 8488C).", "Our DFT code, r²SCAN DFPT Γ-point phonons, permittivity and Born charges with their ground state (20 atoms, 32 k-points, further k-points of its own for the field's response): 31 s on 16 vCPUs (AMD EPYC).", "pydefect, finite-size charge corrections, 55 runs: 2 to 4 s each on 4 vCPUs (AMD EPYC), summing to 2.3 min.", "Our DFT code, DD-RSH-CAM single point of a supercell, 8 runs (60 atoms, 1 k-point): from 2.8 min to 33 min (spin-polarised) on 4 vCPUs (Intel Xeon), summing to 2.5 h.", "Its runs, timed or not, include those on the perfect crystal, and the semilocal search for the defect's structures."]}}